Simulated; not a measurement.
{"property": "migration barrier of a dopant or an impurity", "host": "BAs", "host_structure": "zinc-blende", "guest": "C", "defect": "interstitial C", "charge": -2, "unpaired_electrons": 0, "choice_of_charge": "A rough first look in r²SCAN tried the charges +4, +2, 0 and −2, and set aside +4, for which it had no lowest form that held its carriers. This one was taken as the lowest of the rest over part of the gap. It needn't be the stable one at a given Fermi level.", "definition": "The highest point of the lowest path that was found on which the guest can travel without end in at least one direction, counted from the defect's lowest form (a form is a relaxed local minimum), at a fixed charge and spin. As for diffusion in equilibrium, the path needn't pass through that form, though a guest that starts there has to get out of it first. The guest may take a host atom's site while that atom stays beside it (within 3.3 Å for the lowest form, unless the path has a lower one, and about 4.7 Å on the way, or 0.3 Å more in the larger cell). It leaves out the energy to form the defect, and any trapping at others.", "method": "Plane-wave PAW DFT in our DFT code, on the host's r²SCAN lattice, with the supercell fixed and all atoms free. Forms were relaxed from many starts and joined by climbing-image elastic bands, in r²SCAN at 420 eV, in 64 sites with 2×2×2 k-points. The search then went on from its low forms and hops in 216 sites with one mean-value k-point. In all it took 108 relaxations and 102 bands in r²SCAN. r²SCAN's barrier is from single points on the deciding structures, at 520 eV with 2×2×2 k-points. HSE06's adds to each of those the change from r²SCAN to HSE06 in the 64-site cell, where both relaxed the forms and the bands. HSE06 had no search of its own. The barrier has no spin polarisation. Single points at 420 eV, with the searches' k-points, then tested the lowest form and the highest saddle against r²SCAN's triplet and, if that lay under 2.5 eV above, against a start with opposite spins. Warnings about magnetism can come from those. A charged cell has a uniform background, and no correction, which would nearly cancel in a barrier. There is no zero-point, thermal, spin–orbit or added dispersion term.", "known_errors": "Against measured barriers of interstitials, r²SCAN missed 13 in covalent semiconductors, mostly silicon, by 0.11 eV on average (at worst 0.75 too low); 5 of H, Li and He in TiO₂, SnO₂ and In₂O₃ by 0.42 eV on average (at worst 1.15 too low); and 10 loosely measured ones, most in nitrides, by 0.43 eV on average (at worst 1.15 too low). HSE06 did about as well. None was of a halogen or in HfO₂, ZrO₂ or Al₂O₃, and a measured barrier can include trapping or be along a harder direction. The search can miss a lower form or path. A second one, with other random starts and twice the effort, moved 3 of 97 barriers by over 0.1 eV. VASP, on the same structures, came within 0.02 eV of 18 r²SCAN barriers of closed-shell defects in hosts with a gap, on average, and 0.11 at worst.", "migration_barrier_eV": {"r2SCAN": 1.43, "HSE06": 1.44}, "r2SCAN_barrier_is_for_travel": "at least along [0 0 1], by a path that became the lowest only with the final single points", "directions": {"about": "These are r²SCAN's as relaxed, and those by extent count from form A. Directions and planes are in the conventional cell, and stand for their equivalents, which together may span more dimensions than one path does. All but the lowest had a lighter search, and so are upper bounds.", "r2SCAN_barriers_by_extent_of_travel_eV": {"in all three dimensions": 1.53}}, "path": {"about": "Structures and energies here are r²SCAN's as relaxed, before the final single points, and energies count from form A. A letter stands for all of a form's copies by symmetry, and a hop may be taken either way. Up to five of the lowest forms are listed, with those on the path. Other atoms than those named may lie well off their sites. A hop's end can differ from its form's energy, since with few k-points the copies do, and since nearly alike structures count as one form.", "forms": {"A": {"r2SCAN_energy_eV": 0.0, "is": "C between the sites. Nearest to the guest are 2 B at 1.51 to 1.52 Å and 1 As at 1.81 Å."}, "B": {"r2SCAN_energy_eV": 0.47, "is": "C between the sites. Nearest to the guest are 2 B at 1.51 Å and 1 As at 1.81 Å."}, "C": {"r2SCAN_energy_eV": 0.62, "is": "C 0.8 Å from a site of B, with a displaced B atom 1.5 Å from it. Nearest to the guest are 1 B at 1.51 Å and 2 As at 1.82 to 1.84 Å."}, "D": {"r2SCAN_energy_eV": 1.18, "is": "C between the sites. Nearest to the guest are 3 B at 1.53 to 1.59 Å and 1 As at 1.96 Å."}, "E": {"r2SCAN_energy_eV": 1.2, "is": "C between the sites. Nearest to the guest are 1 B at 1.45 Å and 1 As at 1.78 Å."}, "F": {"r2SCAN_energy_eV": 1.32, "is": "C 0.8 Å from a site of B. Nearest to the guest are 1 B at 1.45 Å and 2 As at 1.83 to 1.84 Å."}}, "hops": [{"hop": 1, "between": ["A", "E"], "largest_moves": "C by 0.9 Å", "r2SCAN_energies_along_it_eV": [0.06, 0.18, 0.32, 1.33, 1.2]}, {"hop": 2, "between": ["E", "F"], "largest_moves": "B by 0.6 Å and C by 0.5 Å", "r2SCAN_energies_along_it_eV": [1.43, 1.41, 1.53, 1.32, 1.32], "is_the_highest": true}, {"hop": 3, "between": ["A", "A"], "largest_moves": "As by 0.8 Å", "r2SCAN_energies_along_it_eV": [0.06, 0.1, 0.19, 0.09, 0.02]}], "a_sequence_of_hops_that_repeats": [1, 2, 2, 1, 3], "at_the_highest_saddle": "Nearest to the guest are 1 B at 1.46 Å and 2 As at 1.82 to 1.92 Å.", "in_HSE06": "Its value is from another path than this one, which comes close in r²SCAN."}, "r2SCAN_as_relaxed_by_sites_in_the_supercell_eV": {"64": 1.35, "216": 1.53, "64, for the larger cell's form and saddle": 1.48}, "structures": {"about": "The cells are the host's r²SCAN ones. The atoms are those within 4.5 Å of the guest, in Å from it, as r²SCAN relaxed them. The saddle needn't lie beside the lowest form.", "space_group": "F-43m (216)", "conventional_cell_ang": [[4.784, 0.0, 0.0], [0.0, 4.784, 0.0], [0.0, 0.0, 4.784]], "supercell_ang": [[0.0, -14.351, 0.0], [-14.351, 0.0, 0.0], [0.0, 0.0, -14.351]], "lowest_form": ["C 0.00 0.00 0.00", "B -0.37 1.05 1.03", "B -0.48 -1.01 -1.03", "As 1.77 -0.28 -0.30", "As -1.45 0.00 2.41", "As -1.45 2.43 -0.02", "As -1.48 -2.43 0.00", "As -1.48 0.02 -2.45", "B 2.48 -1.25 1.28", "B 2.47 1.30 -1.27", "B -2.63 -1.22 1.22", "B -2.63 1.24 -1.24", "As 0.98 -2.26 -2.27", "As 1.00 2.27 2.26", "As 1.05 -2.33 2.33", "As 1.05 2.35 -2.36", "B -0.18 -1.17 3.55", "B -0.18 -3.55 1.16", "B -0.18 3.57 -1.19", "B -0.18 1.18 -3.57", "As -3.78 0.01 -0.01", "As 3.52 0.01 2.44", "As 3.52 2.46 -0.01", "As 3.54 -2.46 0.02", "As 3.53 0.04 -2.47", "B 2.22 -3.55 -1.18", "B 2.23 1.18 3.55", "B 2.22 -1.16 -3.56", "B 2.23 3.56 1.17"], "highest_saddle": ["C 0.00 0.00 0.00", "B 0.51 -1.36 0.17", "As -1.01 0.55 -1.41", "As 1.51 0.34 1.13", "B -2.17 1.59 -0.12", "As -0.87 -2.32 1.21", "B 0.34 1.50 2.36", "As -0.88 2.66 1.11", "B 0.31 1.56 -2.56", "As 1.57 -2.26 -1.27", "B 2.74 1.48 -0.07", "B -2.02 -0.96 2.28", "As 1.51 2.66 -1.27", "B -2.06 -0.91 -2.46", "As -3.23 0.26 1.09", "As -0.85 0.26 3.49", "B 2.71 -0.92 2.32", "B 2.69 -0.95 -2.44", "B 0.32 3.85 -0.07", "As 1.50 0.27 -3.65", "B -2.08 -3.38 -0.05", "As -3.23 -2.12 -1.25", "As 3.90 0.26 -1.25", "B 0.34 -3.36 -2.48", "B 0.33 -3.44 2.40", "As -0.86 -2.12 -3.64", "B 2.76 -3.40 -0.07", "As 1.52 -2.14 3.51"]}, "warnings_in_any_run_including_those_set_aside": {"cutoff_below_recommended": "The cutoff of 420 eV is below the recommended 500 eV.", "neb_end_point": "The last end point has a residual force of 0.247 eV/Å, so the barrier from this end point is underestimated.", "lost_moment": "An atom or the cell lost its initial magnetic moment."}, "run_times": ["a first look at one charge, with several r²SCAN relaxations side by side, in our DFT code (65 atoms): 509 s on 16 vCPUs (AMD EPYC).", "a stretch of the search, which is many r²SCAN relaxations and elastic bands, in our DFT code, 7 runs (65 to 217 atoms): 923 to 6,626 s each on 16 vCPUs (AMD EPYC).", "r²SCAN single point, in our DFT code, 2 runs (65 atoms): 37 s each on 16 vCPUs (AMD EPYC).", "r²SCAN single point, at the higher cutoff and on the finer mesh, in our DFT code, 6 runs (217 atoms): 216 to 262 s each on 16 vCPUs (AMD EPYC).", "relaxations in r²SCAN and then in HSE06, in our DFT code (65 atoms): 183 s on 16 vCPUs (AMD EPYC).", "elastic bands in r²SCAN and then in HSE06, with their ends' relaxations, in our DFT code, 5 runs (65 atoms): 543 to 988 s each on 16 vCPUs (AMD EPYC).", "HSE06 single point, in our DFT code (65 atoms): 112 s on 16 vCPUs (AMD EPYC).", "r²SCAN single points that test a closed shell against spin-polarised states, in our DFT code (217 atoms): 596 s on 16 vCPUs (AMD EPYC).", "r²SCAN and HSE06 single points that test a closed shell against spin-polarised states, in our DFT code, 2 runs (65 atoms): 605 to 666 s each on 16 vCPUs (AMD EPYC)."]}